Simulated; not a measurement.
{"title": "A matched pair for the selective deposition of HfO₂: HfCl₄, with SiMe₂(nOct)(NMe₂) as the inhibitor, on Ru(0001) and on HfO₂", "precursor": "HfCl₄ [hafnium tetrachloride]", "inhibitor": "SiMe₂(nOct)(NMe₂) [(dimethylamino)dimethyl(octyl)silane]", "co-reactant": "H₂O [water]", "series": ["Selective deposition: HfCl₄ [hafnium tetrachloride], after each inhibitor, on two surfaces. The first is bare Ru(0001), and the second is amorphous HfO₂ with 6.7 OH per nm²"], "method": "Plane-wave PAW DFT, on periodic slabs. Learned potentials quenched any glass and proposed the poses and paths, and r²SCAN+rVV10 refined the lowest, so it gives the structures, bond lengths and charges. The other functionals' energies are single points on those structures, with hybrids only where the slab has a gap. A lower pose or path may exist, and only a few sorts of first reaction were searched. On a layer those were up to three sorts at what is left of the surface, and one attack on the inhibitor.", "known_errors": "Such calculations failed our test of whether they predict a measured selectivity. A kinetic rule, which we fixed beforehand, turned their energies into a call of growth on one surface, on the other, or with no selectivity. It was right for 22 of 50 published cases (44%), where always saying “no selectivity” is right for 25. Of the 25 selective cases it got 6 and had 3 backwards, and it called 9 of the other 25 selective. Where all the functionals agreed it was right for 19 of 38. On 24 further cases it got 11, as does that same guess. This tests the slabs, the energies and that rule together, and says nothing of any one energy's accuracy. The simpler comparisons of rates that are given here weren't tested themselves, and neither they nor the methods' agreement should be read as a forecast of whether or where a film grows. Each surface is one small, ideal patch, which is taken to stay as it is. A rate is that of the most reactive site that was found, however scarce, so a face with few such sites can seem as reactive as one with many. Steps, grain boundaries, dirt, later reactions, the precursor's decomposition in the gas and the growth of nuclei are left out, so a ratio of first steps' rates isn't a film's selectivity. This method's transition states missed our check against measurements: r²SCAN+rVV10 put 18 of 19, mostly of small molecules on silicon and metals, lower against the gas than experiments do, and was off by 0.38 eV on average (76% of their mean size, or 3.7 decades in a rate at 250 °C), and rev-vdW-DF2 by 0.30 eV (59%). A second check judged r²SCAN+rVV10's mean errors by pass marks that we fixed beforehand. Its measurements are mostly of small molecules, and its desorptions mostly of weakly bound ones, near 200 K. The 55 free-energy barriers to desorption from metals were 22% off, mostly too high, which passes, but is no better than guessing one value for all (rev-vdW-DF2 was 30% off, mostly too low, and misses). Without Au and Ag r²SCAN+rVV10's error is 32%, which would miss. The 31 on bare oxides and graphite were 18% off, which passes (rev-vdW-DF2 was 29% off, and misses). The 20 prefactors of desorption were 1.5 decades off, mostly too high, which only just passes, but is no better than guessing one value for all. The 16 free-energy barriers to a first reaction on metals were 26% off, mostly too low, which misses (rev-vdW-DF2 was 26% off, mostly too low, and misses). The 14 free-energy barriers to a layer's decomposition on metals were 51% off, mostly too high, which misses, and is no better than guessing one value for all (rev-vdW-DF2 was 50% off, and misses). The worst was four times too high, in a perfect layer that left its fragments no free site, and 3 more layers gave no value. The 10 chances that a precursor reacts at a collision were 4.2 decades off, too high in 8, which misses, and is no better than guessing one value for all (rev-vdW-DF2 was 4.0 decades off, too high in 8, and misses). About half of those references are our estimates from the dose that saturates a face, whereas the calculation is for its best site. The 12 chances that H₂ or CH₄ reacts at a collision with a metal were 1.6 decades off, too high in 12, which passes (rev-vdW-DF2 was 1.0 decades off, too high in 10, and passes). The 43 full layers' densities were 27% off, which misses. On metals the outcome was right for 42 of 43 molecules that react on heating, and 18 of 27 that leave whole, which misses. Another 5 of its slowest cases hadn't ended. No rate was checked for a precursor of Mo, Ru or Hf, on a native oxide, or for any precursor on a layer.", "definitions": "Energies are electronic ones, in eV, with no zero-point term. A binding energy, a top and a reaction energy count from the surface and the molecule apart, and are negative where they lie lower. A reaction's top is its highest saddle, or what stands in for one, and its products may lie higher still. Its barrier is that top above the whole molecule's bound state, as it's given. No barrier was searched between that state and the gas or a path's start, so the desorption barrier is taken as the binding's size. A reaction's values are those of the site where its path was followed, and its product may lie lower at another. A table of the fastest reaction's rates takes each method's own fastest at each temperature. But on a layer each reaction's way in from the gas was followed too, and gives the top where it's the harder step. A layer's loss counts from the intact layer, with any co-reactant apart. It's that of one of the better-held molecules, so a weaker one may go sooner, and the last ones later. A method that has no value for it is given r²SCAN+rVV10's in the fates. Those and the uptakes are a freshly dosed layer's, before any co-reactant. A star marks what is bound to the surface, and ·H a molecule or ligand that has taken up a hydrogen.", "rates": {"about": "Rates are by transition-state theory, from each named method's energies on r²SCAN+rVV10's structures, with a value for each temperature. The spread is the range of the methods' logarithms. rev-vdW-DF2 and optB88-vdW are close kin, so their agreement shows little. Gases are ideal, with their translation, rigid rotation, symmetry number and spin. Calculated vibrations are r²SCAN+rVV10's harmonic ones, of the whole molecule and of the surface's light atoms that it engages. A small imaginary one counts as real, and any under 50 cm⁻¹ is raised to that. Vibrations from the clean face are r²SCAN+rVV10's harmonic ones for the same sort of state without the inhibitor, so they leave out any entropy that crowding takes. Estimated vibrations come from a rule of ours, which turns a gas's rigid motions into soft vibrations and is fitted to calculated ones, so their prefactors are only typical ones. On 919 calculated states, most of them outside that fit, it misses the free energy's thermal part by 12% on average (about 13-fold in a rate at 280 °C), and by far more with bulky ligands, so it's shifted to match a like calculated state where there is one. Every site is taken to cover 0.2 nm², to match the calculated one, to ignore its neighbours and to trap each molecule that strikes it while it's empty. Desorption follows from that by detailed balance. “At once” marks a constant over kT/h, about 10¹³ s⁻¹, where this theory fails and no spread is given. A reaction's rate is how fast an unreacted site is converted for good, if that were its only reaction. A product can fall back until its by-product leaves, or until a further step uses it up, which is assumed to take a second. Only the time that a site spends unreacted is counted, unless a reaction's note says otherwise, so a rate can exceed that step's. A layer's group that leaves as a molecule counts as lost only once it's in the gas. An H atom that splits off an arriving molecule on a metal is assumed not to return. The rate includes the wait for a molecule, so it can't exceed the collisions, and methods that all reach that limit may still differ on the barrier. Tunnelling, other conformers and a weakly bound molecule's free gliding are left out, so the spread isn't the whole error. These are single steps on an ideal face, and not rates of growth.", "celsius": [150, 250, 350], "pressures_Pa": {"precursor": 10, "inhibitor": 100, "co-reactant": 100}}, "surfaces": {"Ru(0001)": {"is": "bare Ru(0001)", "work_function_eV": {"r²SCAN+rVV10": 5.15}}, "HfO₂": {"is": "amorphous HfO₂ with 6.7 OH per nm²", "note": "This is one patch of 1.2 nm² of one glass, whose sites differ from each other and from other patches'.", "slab's_band_edges_from_the_vacuum_eV": {"r²SCAN+rVV10": {"highest_filled": -5.69, "lowest_empty": -1.4}, "HSE06-D3(BJ)": {"highest_filled": -6.39, "lowest_empty": -1.07}}}}, "precursor_on_the_clean_surfaces": {"Ru(0001)": {"cell": "1.01 nm², 64 atoms before the gas, 3×3 k-points and 510 eV", "whole_molecule": {"held_by": "4 bonds between its Hf and the face's Ru and 3 bonds between its Cl and the face's Ru", "shortest_distances_Å": {"its Hf to the face's Ru": 2.54, "its Cl to the face's Ru": 2.45}, "its_most_stretched_bond": "Hf–Cl, by 10%", "bader_charge_of_the_bound_molecule_e": -0.32, "binding_energy_eV": {"r²SCAN+rVV10": -2.91, "rev-vdW-DF2": -2.4, "optB88-vdW": -2.38, "spread": "0.53 eV (18%)"}, "vibrations": "calculated", "desorption": {"log10_prefactor_per_second_at_250_C": 17.1, "log10_rate_constant_per_second": {"r²SCAN+rVV10": [-16.3, -9.9, -5.6], "rev-vdW-DF2": [-10.2, -5.0, -1.4], "optB88-vdW": [-9.9, -4.7, -1.2], "spread": [6.4, 5.2, 4.4]}}}, "fastest_reaction_by_r²SCAN+rVV10_at_250_C": {"equation": "HfCl₄ → HfCl₃* + Cl*", "doubts": ["Some of these results are doubtful; see the notes after them."], "sort": "scission of its Hf–Cl bond", "lengths_at_its_top_Å": {"Hf–Cl, parting": 4.21}, "bader_charge_of_the_gas's_atoms_at_its_end_e": -0.28, "reaction_energy_eV": {"r²SCAN+rVV10": -2.92, "rev-vdW-DF2": -2.41, "optB88-vdW": -2.32, "spread": "0.60 eV (21%)"}, "vibrations": "calculated", "log10_prefactor_per_second_at_250_C": 12.7, "notes_on_the_results": {"doubts": ["By r²SCAN+rVV10 at 250 °C its product mostly falls back, so its rate rests on the assumed further step, and would be higher if that is quicker, as when its parts move apart on the metal or one of them desorbs.", "Its saddle is very loose, or another motion's."]}}}, "HfO₂": {"cell": "1.19 nm², 105 atoms before the gas, 1×1 k-points and 540 eV", "whole_molecule": {"held_by": "2 bonds between its Hf and the face's O, 1 bond between its Cl and the face's Hf and 2 hydrogen bonds between its Cl and the face's H", "shortest_distances_Å": {"its Hf to the face's O": 2.13, "its Cl to the face's Hf": 2.75, "its Cl to the face's H": 2.24}, "its_most_stretched_bond": "Hf–Cl, by 9%", "bader_charge_of_the_bound_molecule_e": -0.12, "binding_energy_eV": {"r²SCAN+rVV10": -2.85, "rev-vdW-DF2": -2.36, "optB88-vdW": -2.59, "HSE06-D3(BJ)": -3.03, "ωB97M-V": -3.01, "spread": "0.67 eV (24%)"}, "vibrations": "calculated", "desorption": {"log10_prefactor_per_second_at_250_C": 17.6, "log10_rate_constant_per_second": {"r²SCAN+rVV10": [-15.0, -8.7, -4.5], "rev-vdW-DF2": [-9.2, -4.1, -0.6], "optB88-vdW": [-11.9, -6.3, -2.5], "HSE06-D3(BJ)": [-17.2, -10.5, -6.0], "ωB97M-V": [-16.9, -10.3, -5.9], "spread": [8.0, 6.4, 5.4]}}}, "fastest_reaction_by_r²SCAN+rVV10_at_250_C": {"equation": "O–H* + HfCl₄ → O–HfCl₃* + HCl", "sort": "exchange of its Cl with the face's O–H", "lengths_at_its_top_Å": {"O–H, parting": 1.39, "H–Cl, forming": 1.43, "Hf–O, forming": 1.88}, "reaction_energy_with_the_by_product_in_the_gas_eV": {"r²SCAN+rVV10": -1.53, "rev-vdW-DF2": -1.23, "optB88-vdW": -1.38, "HSE06-D3(BJ)": -1.68, "ωB97M-V": -1.65, "spread": "0.45 eV (29%)"}, "desorption_barrier_of_the_by_product_eV": {"r²SCAN+rVV10": 0.39, "rev-vdW-DF2": 0.37, "optB88-vdW": 0.41, "HSE06-D3(BJ)": 0.42, "ωB97M-V": 0.34, "spread": "0.08 eV (21%)"}, "vibrations": "calculated", "log10_prefactor_per_second_at_250_C": 12.5}, "other_reactions": [{"equation": "HfCl₄ → HfCl₃* + Cl*", "r²SCAN+rVV10": {"reaction_energy_eV": -2.65}, "notes_on_the_results": {"doubts": ["At 250 °C its product mostly falls back."]}}]}}, "inhibitor_on_the_clean_surfaces": {"Ru(0001)": {"cell": "1.57 nm², 100 atoms before the gas, 3×3 k-points and 510 eV", "doubts": ["Some of these results are doubtful; see the notes after them."], "whole_molecule": {"held_by": "1 bond between its N and the face's Ru", "shortest_distances_Å": {"its N to the face's Ru": 2.34}, "its_most_stretched_bond": "Si–N, by 5%", "bader_charge_of_the_bound_molecule_e": -0.01, "binding_energy_eV": {"r²SCAN+rVV10": -2.42, "rev-vdW-DF2": -1.87, "optB88-vdW": -2.05, "spread": "0.55 eV (23%)"}, "vibrations": "calculated", "desorption": {"log10_prefactor_per_second_at_250_C": 21.5, "log10_rate_constant_per_second": {"r²SCAN+rVV10": [-8.2, -2.5, 1.4], "rev-vdW-DF2": [-1.7, 2.8, 5.8], "optB88-vdW": [-3.8, 1.0, 4.3], "spread": [6.5, 5.3, 4.4]}}}, "fastest_reaction_by_r²SCAN+rVV10_at_250_C": {"equation": "SiMe₂(nOct)(NMe₂) → C₁₂H₂₈NSi* + H*, by C–H scission", "doubts": ["Some of these results are doubtful; see the notes after them."], "sort": "scission of one of its C–H bonds", "lengths_at_its_top_Å": {"C–H, parting": 1.45}, "bader_charge_of_the_gas's_atoms_at_its_end_e": -0.63, "reaction_energy_eV": {"r²SCAN+rVV10": -2.94, "rev-vdW-DF2": -2.38, "optB88-vdW": -2.39, "spread": "0.56 eV (19%)"}, "vibrations": "calculated", "log10_prefactor_per_second_at_250_C": 12.2, "notes_on_the_results": {"doubts": ["On its path the molecule comes near its periodic image, so the values include that contact.", "Its reaction energy is that of a lower form of the product, to which no way was calculated."]}}, "other_reactions": [{"equation": "SiMe₂(nOct)(NMe₂) → SiMe₂(nOct)* + NMe₂*", "doubts": ["Some of these results are doubtful; see the notes after them."], "r²SCAN+rVV10": {"reaction_energy_eV": -2.94}, "notes_on_the_results": {"doubts": ["No path was found.", "On its path the molecule comes near its periodic image, so the values include that contact.", "Its reaction energy is that of a lower form of the product, to which no way was calculated."]}}], "notes_on_the_results": {"doubts": ["The bound molecule comes within 2.7 Å of its periodic image, so its energy includes that contact."]}}, "HfO₂": {"cell": "2.39 nm², 210 atoms before the gas, 1×1 k-points and 540 eV", "doubts": ["Some of these results are doubtful; see the notes after them."], "whole_molecule": {"held_by": "1 hydrogen bond between its N and the face's H", "shortest_distances_Å": {"its N to the face's H": 1.68}, "bader_charge_of_the_bound_molecule_e": 0.05, "binding_energy_eV": {"r²SCAN+rVV10": -1.77, "rev-vdW-DF2": -1.54, "optB88-vdW": -2.05, "HSE06-D3(BJ)": -2.14, "ωB97M-V": -1.87, "spread": "0.60 eV (34%)"}, "vibrations": "calculated", "desorption": {"log10_prefactor_per_second_at_250_C": 20.3, "log10_rate_constant_per_second": {"r²SCAN+rVV10": [0.0, 3.9, 6.5], "rev-vdW-DF2": [2.6, 6.0, 8.3], "optB88-vdW": [-3.4, 1.1, 4.2], "HSE06-D3(BJ)": [-4.4, 0.3, 3.5], "ωB97M-V": [-1.3, 2.9, 5.7], "spread": [7.0, 5.7, 4.8]}}}, "fastest_reaction_by_r²SCAN+rVV10_at_250_C": {"equation": "O–H* + SiMe₂(nOct)(NMe₂) → O–SiMe₂(nOct)* + HNMe₂", "doubts": ["Its top is the highest structure on the lowest way through all that DFT's search calculated, and may be no true saddle.", "Some of these results are doubtful; see the notes after them."], "sort": "exchange of its NMe₂ with the face's O–H", "lengths_at_its_top_Å": {"O–H, parting": 2.19, "H–N, forming": 1.02, "Si–O, forming": 1.87}, "desorption_barrier_of_the_by_product_eV": {"r²SCAN+rVV10": 0.28, "rev-vdW-DF2": 0.24, "optB88-vdW": 0.32, "HSE06-D3(BJ)": 0.29, "ωB97M-V": 0.27, "spread": "0.08 eV (29%)"}, "vibrations": "calculated", "log10_prefactor_per_second_at_250_C": 10.9, "notes_on_the_results": {"doubts": ["An approximate top stands in for its transition state, so its rate is rough."]}}, "other_reactions": [{"equation": "SiMe₂(nOct)(NMe₂) → SiMe₂(nOct)* + NMe₂*", "r²SCAN+rVV10": {"reaction_energy_eV": -1.06}, "notes_on_the_results": {"doubts": ["At 250 °C its product mostly falls back."]}}], "notes_on_the_results": {"doubts": ["The face has rearranged under the bound molecule, in that 1 of its Hf–O bonds parted. The binding includes that, and no barrier to it was searched for."]}}}, "inhibitor_layers": {"Ru(0001)": {"form": "a layer of SiC₁₂H₂₈N from SiMe₂(nOct)(NMe₂), held by C–Ru and N–Ru bonds (SiMe₂(nOct)(NMe₂) → SiC₁₂H₂₈N* + ½ H₂)", "molecules_in_the_cell": 3, "molecules_per_nm2": 1.9, "height_Å": 9.3, "bonds_to_the_face": {"C–Ru": {"for_each_molecule": 3.0, "mean_Å": 2.22}, "N–Ru": {"for_each_molecule": 1.0, "mean_Å": 2.31}, "Si–Ru": {"for_each_molecule": 0.3, "mean_Å": 2.39}}, "share_of_the_face_hidden_from_above": 0.95, "widest_opening_from_above_Å": 1.7, "widest_opening_with_one_missing_Å": 2.0, "energy_of_adding_the_first_eV": {"r²SCAN+rVV10": -2.52, "rev-vdW-DF2": -2.01, "optB88-vdW": -2.1, "spread": "0.51 eV (20%)"}, "loss_by_heat": {"doubts": ["Only the scission of one of each molecule's Si–C bonds was searched. Its other bonds may part far sooner.", "Some of these results are doubtful; see the notes after them."], "reaction_energy_eV": {"r²SCAN+rVV10": 0.1, "rev-vdW-DF2": 0.1, "optB88-vdW": 0.2, "spread": "0.10 eV (100%)"}, "vibrations": "calculated and estimated", "log10_rate_of_crossing_its_top_per_molecule_per_second": {"r²SCAN+rVV10": [9.7, 10.3, 10.8], "rev-vdW-DF2": [10.0, 10.6, 11.0], "optB88-vdW": [8.9, 9.7, 10.3], "spread": [1.1, 0.9, 0.7]}, "notes_on_the_results": {"doubts": ["By r²SCAN+rVV10 at 250 °C its product mostly falls back, so its rate of crossing is an upper limit on its decomposing by this path.", "In C₁₂H₂₈NSi* → CH₂* + C₁₁H₂₆NSi* nothing was followed to the gas. Its products lie where the path ended, which may be far above their lowest places. So the molecule may decompose nearly as fast as it crosses that top.", "Of the layer's molecules, 1 broke further as it was packed. Only the others were tried, and the best held of those where the better-held half has none."]}}, "loss_by_H₂O": {"doubts": ["Some of these results are doubtful; see the notes after them."], "vibrations": "calculated", "notes_on_the_results": {"doubts": ["Its path passes through a minimum at -0.95 eV in r²SCAN+rVV10, and its rate includes the wait there, with another state's vibrations standing in for that minimum's.", "A stretch of its way has no located saddle, and a higher one may lie there.", "On its path the molecule comes near its periodic image, so the values include that contact.", "The layer is crowded, in that its weakest molecule gains up to 1.3 eV less than a lone one in r²SCAN+rVV10. Any one molecule's loss can relieve that, so a fast loss may only thin the layer.", "Of the layer's molecules, 1 broke further as it was packed. Only the others were tried, and the best held of those where the better-held half has none."]}}, "notes_on_the_results": {"doubts": ["In the layer with a hole other bonds changed as DFT relaxed it (1 Si–C parted), which its energy includes."]}}, "HfO₂": {"height_Å": 8.9, "bonds_to_the_face": {"Si–O": {"for_each_molecule": 1.0, "mean_Å": 1.66}}, "share_of_the_face_hidden_from_above": 0.96, "widest_opening_from_above_Å": 1.6, "widest_opening_with_one_missing_Å": 1.9, "face's_protons_left_in_the_cell": {"O–H": 5}, "energy_of_adding_the_first_eV": {"r²SCAN+rVV10": -1.78, "rev-vdW-DF2": -1.55, "optB88-vdW": -1.95, "HSE06-D3(BJ)": -2.04, "ωB97M-V": -1.89, "spread": "0.49 eV (28%)"}, "loss_by_heat": {"equation": "C₁₀H₂₃OSi* + H* → C₁₀H₂₄OSi", "doubts": ["Some of these results are doubtful; see the notes after them."], "reaction_energy_with_the_by_product_in_the_gas_eV": {"r²SCAN+rVV10": 1.83, "rev-vdW-DF2": 1.63, "optB88-vdW": 1.97, "HSE06-D3(BJ)": 1.77, "ωB97M-V": 1.92, "spread": "0.34 eV (19%)"}, "vibrations": "calculated", "log10_rate_per_molecule_per_second": {"r²SCAN+rVV10": [0.0], "rev-vdW-DF2": [1.1, 3.4, 5.0], "optB88-vdW": [-1.3, 2.8, 4.7], "HSE06-D3(BJ)": [0.0, 4.2], "ωB97M-V": [-1.1, 1.8, 3.6]}, "notes_on_the_results": {"doubts": ["The layer is crowded, in that its weakest molecule gains 0.8 eV less than a lone one in r²SCAN+rVV10. Any one molecule's loss can relieve that, so a fast loss may only thin the layer."]}}, "loss_by_H₂O": {"equation": "C₁₀H₂₃OSi* + H₂O → C₁₀H₂₄OSi + OH*", "doubts": ["Some of these results are doubtful; see the notes after them."], "vibrations": "calculated", "notes_on_the_results": {"doubts": ["A stretch of its way has no located saddle, and a higher one may lie there.", "The layer is crowded, in that its weakest molecule gains 0.8 eV less than a lone one in r²SCAN+rVV10. Any one molecule's loss can relieve that, so a fast loss may only thin the layer."]}}}}, "precursor_on_a_full_layer": {"Ru(0001)": {"note": "These take the layer as given, though r²SCAN+rVV10 doesn't show it to stay at 150 or 250 or 350 °C.", "cell": "1.57 nm², with 226 atoms in the slab and its layer, 2×2 k-points and a cutoff of 510 eV", "doubts": ["Some of these results are doubtful; see the notes after them."], "not_searched": ["The products of scission of its Hf–Cl bond didn't keep their bonds as DFT relaxed them."], "whole_molecule": {"held_by": "no bond or hydrogen bond, going by distances", "shortest_distances_Å": {"its Hf to an inhibitor's H": 2.92}, "height_of_its_Hf_above_the_undisturbed_layer's_highest_heavy_atom_Å": -2.6, "bader_charge_of_the_bound_molecule_e": -0.01, "binding_energy_eV": {"r²SCAN+rVV10": -0.37, "rev-vdW-DF2": -0.31, "optB88-vdW": -0.63, "spread": "0.32 eV (86%)"}, "vibrations": "estimated", "desorption": {"log10_rate_constant_per_second": {"r²SCAN+rVV10": ["at once", "at once", "at once"], "rev-vdW-DF2": ["at once", "at once", "at once"], "optB88-vdW": [10.3, 11.5, 12.3]}}}, "other_reactions": [{"equation": "[C₁₂H₂₈NSi]* + HfCl₄ → Cl* + [C₁₂H₂₈NSi]HfCl₃*, where the inhibitor's group is in square brackets", "doubts": ["Some of these results are doubtful; see the notes after them."], "notes_on_the_results": {"doubts": ["At 250 °C its product mostly falls back.", "Its saddle wasn't followed down to the reactants and the products."]}}], "notes_on_the_results": {"doubts": ["The whole precursor binds more strongly once it has entered between the inhibitors, which is listed as a reaction.", "The search took the layer to a lower form. Relaxed alone in r²SCAN+rVV10, it lies 0.21 eV lower for the bound precursor, and that energy counts from it. No barrier to the layer's change was calculated."]}}, "HfO₂": {"note": "These take the layer as given, though r²SCAN+rVV10 doesn't show it to stay at 150 or 250 or 350 °C.", "cell": "1.19 nm², with 204 atoms in the slab and its layer, 1×1 k-points and a cutoff of 540 eV", "whole_molecule": {"held_by": "no bond or hydrogen bond, going by distances", "shortest_distances_Å": {"its Cl to an inhibitor's H": 2.9}, "height_of_its_Hf_above_the_undisturbed_layer's_highest_heavy_atom_Å": -3.8, "bader_charge_of_the_bound_molecule_e": 0.0, "binding_energy_eV": {"r²SCAN+rVV10": -0.59, "rev-vdW-DF2": -0.56, "optB88-vdW": -0.79, "HSE06-D3(BJ)": -0.72, "ωB97M-V": -0.65, "spread": "0.23 eV (39%)"}, "vibrations": "estimated", "desorption": {"log10_prefactor_per_second_at_250_C": 16.5, "log10_rate_constant_per_second": {"r²SCAN+rVV10": [10.8, 11.9, 12.6], "rev-vdW-DF2": [11.1, 12.2, 12.9], "optB88-vdW": [8.3, 9.9, 11.0], "HSE06-D3(BJ)": [9.3, 10.7, 11.6], "ωB97M-V": [10.1, 11.3, 12.1], "spread": [2.8, 2.3, 1.9]}}}, "other_reactions": [{"equation": "O–[C₁₀H₂₃Si]* + HfCl₄ → O–HfCl₃* + [C₁₀H₂₃Si]Cl, where the inhibitor's group is in square brackets", "doubts": ["Some of these results are doubtful; see the notes after them."], "r²SCAN+rVV10": {"reaction_energy_with_the_by_product_in_the_gas_eV": 0.05}, "notes_on_the_results": {"doubts": ["Its saddle wasn't followed down to the reactants and the products.", "Other bonds changed too, or an inhibitor was pushed up, and the energies include that."]}}]}}, "precursor_on_a_layer_with_one_molecule_missing": {"Ru(0001)": {"note": "These take the layer as given, though r²SCAN+rVV10 doesn't show it to stay at 150 or 250 or 350 °C.", "cell": "1.57 nm², with 184 atoms in the slab and its layer, 2×2 k-points and a cutoff of 510 eV", "whole_molecule": {"held_by": "no bond or hydrogen bond, going by distances", "shortest_distances_Å": {"its Hf to an inhibitor's H": 3.37}, "height_of_its_Hf_above_the_undisturbed_layer's_highest_heavy_atom_Å": 1.6, "bader_charge_of_the_bound_molecule_e": 0.0, "binding_energy_eV": {"r²SCAN+rVV10": -0.5, "rev-vdW-DF2": -0.41, "optB88-vdW": -0.61, "spread": "0.20 eV (40%)"}, "vibrations": "estimated", "desorption": {"log10_prefactor_per_second_at_250_C": 16.5, "log10_rate_constant_per_second": {"r²SCAN+rVV10": [11.8, 12.8, "at once"], "rev-vdW-DF2": [12.9, "at once", "at once"], "optB88-vdW": [10.6, 11.7, 12.5], "spread": [2.3, null, null]}}}, "notes_on_the_results": {"doubts": ["The whole precursor binds more strongly once it has entered between the inhibitors, which is listed as a reaction.", "The search met a form of the layer that lies 0.23 eV below the one that it was given, and its energies count from that."]}}, "HfO₂": {"note": "These take the layer as given, though r²SCAN+rVV10 doesn't show it to stay at 150 or 250 or 350 °C.", "cell": "1.19 nm², with 171 atoms in the slab and its layer, 1×1 k-points and a cutoff of 540 eV", "not_searched": ["The products of scission of its Hf–Cl bond were only the bound precursor, with a bridging ligand."], "whole_molecule": {"held_by": "bonding of its Hf to the face's O, bonding of its Cl to the face's Hf and hydrogen bonding of its Cl to the face's H", "shortest_distances_Å": {"its Cl to the face's Hf": 2.65, "its Hf to the face's O": 2.12}, "height_of_its_Hf_above_the_undisturbed_layer's_highest_heavy_atom_Å": -5.4, "bader_charge_of_the_bound_molecule_e": -0.12, "binding_energy_eV": {"r²SCAN+rVV10": -2.3, "rev-vdW-DF2": -1.92, "optB88-vdW": -2.22, "HSE06-D3(BJ)": -2.45, "ωB97M-V": -2.51, "spread": "0.59 eV (26%)"}, "vibrations": "estimated", "desorption": {"log10_prefactor_per_second_at_250_C": 18.2, "log10_rate_constant_per_second": {"r²SCAN+rVV10": [-9.0, -3.8, -0.3], "rev-vdW-DF2": [-4.5, -0.1, 2.8], "optB88-vdW": [-8.0, -3.0, 0.4], "HSE06-D3(BJ)": [-10.8, -5.3, -1.5], "ωB97M-V": [-11.5, -5.8, -2.0], "spread": [7.0, 5.7, 4.8]}}}, "other_reactions": [{"equation": "O–[C₁₀H₂₃Si]* + HfCl₄ → O–HfCl₃* + [C₁₀H₂₃Si]Cl, where the inhibitor's group is in square brackets", "doubts": ["Some of these results are doubtful; see the notes after them."], "r²SCAN+rVV10": {"reaction_energy_with_the_by_product_in_the_gas_eV": 0.05}, "notes_on_the_results": {"doubts": ["Its saddle wasn't followed down to the reactants and the products.", "The search met a form of the layer that lies 0.29 eV below the one that it was given, and its energies count from that.", "Other bonds changed too, or an inhibitor was pushed up, and the energies include that."]}}], "notes_on_the_results": {"doubts": ["The search met a form of the layer that lies 0.29 eV below the one that it was given, and its energies count from that."]}}}, "comparison": {"about": "These are calculated steps on ideal slabs, and no forecast of whether or where a film grows, even where the methods agree. A rule that we built on such steps called 22 of 50 published cases of selective deposition rightly (44%), where always saying “no selectivity” gets 25. What follows comes from the same states as the rates above. The precursor's uptake is how often an empty site gains it for at least a second. Where the bound molecule stays that long, every collision is assumed to count, less any that a calculated saddle before that state turns back. Otherwise it's the collisions times the chance of its likeliest reaction that leaves its central atom there. It has a range where a product can fall back or carry that atom off, or where the whole molecule, if it ignored its neighbours, would fill most sites but leaves within a second, as the further step that uses that state up takes a second or no time. Where r²SCAN+rVV10 has a by-product leave within that second, its calculated exit is the further step, and gives no range. By our own criterion the inhibitor stays where a lone molecule takes the layer's form within 100 s at 100 Pa, and then can't return to the gas within a second. A form that loses an H to a metal, or an acidic one to a bare metallic nitride's N or a metal's adsorbed O (whose hop to the metal is assumed), stays instead unless it's over 0.2 eV uphill in free energy, with that H adsorbed or gone as H₂ at 0.1 Pa, and always where we lack the H's energy. The layer is then taken to be complete, unless heat removes one of its molecules, or takes one over the top of a scission on a metal (other than a β hydrogen's), within a second, which may only thin it, and the precursor then has no rate. Nor has it where a form that wouldn't last crosses such a top, or loses one of two fragments other than H, sooner than it returns to the gas. Otherwise, where no form stays the surface is taken to be clean, though a few molecules may still break there, and where only another form does, whose layer wasn't calculated, the precursor has no rate. A layer is full by our own cut-off on what a further molecule gains, and a missing molecule's site is as it was before the inhibitor came. Further bonds, cross-links and reactions of a molecule's leftover ligands are left out, and only a few sorts of loss were searched. A form that has given off a by-product is assumed not to return, though on a hydroxylated oxide it might, by taking a neighbouring OH's proton.", "the_inhibitor's_fate": {"Ru(0001)": {"note": "These leave out a possible way of decomposing, which wasn't searched.", "r²SCAN+rVV10": ["thins or decomposes", "thins or decomposes", "thins or decomposes"], "rev-vdW-DF2": ["thins or decomposes", "thins or decomposes", "thins or decomposes"], "optB88-vdW": ["thins or decomposes", "thins or decomposes", "thins or decomposes"]}, "HfO₂": {"r²SCAN+rVV10": ["stays in another form", "thins or decomposes", "thins or decomposes"], "rev-vdW-DF2": ["reacts too slowly to stay", "thins or decomposes", "thins or decomposes"], "optB88-vdW": ["stays in another form", "thins or decomposes", "thins or decomposes"], "HSE06-D3(BJ)": ["stays in another form", "thins or decomposes", "thins or decomposes"], "ωB97M-V": ["stays in another form", "thins or decomposes", "thins or decomposes"]}}, "log10_of_the_precursor's_uptake_on_Ru(0001)_over_that_on_HfO₂": {"without the inhibitor": {"r²SCAN+rVV10": [0.0, 0.0, 0.0], "rev-vdW-DF2": [0.0, 0.0, 0.0], "optB88-vdW": [0.0, 0.0, 0.0], "spread": [0.0, 0.0, 0.0]}}, "at_250_C": {"without the inhibitor": "By r²SCAN+rVV10, on Ru(0001) the precursor binds by 2.9 eV and stays, and is assumed to be taken up at every collision, which is an upper limit, as any barrier on its way in is left out. On HfO₂ the precursor binds by 2.8 eV and stays, and is assumed to be taken up at every collision, which is an upper limit, as any barrier on its way in is left out. Its calculated uptake is within tenfold on the two by all 3 methods. It's over 1 s⁻¹ on both by all 3 methods."}}}